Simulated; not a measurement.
{"formula": "CaCoGa6", "space_group": "P4/mmm", "property": "electric field gradients and quadrupole couplings", "method": {"name": "r²SCAN", "program": "dft", "known_error": "In our tests on 74 crystals, 83 quadrupole couplings of various elements lay typically 10% from the measured ones, and within 25% four times in five, though small ones can be far off."}, "notes": ["The gradients are for atoms at rest. Vzz is the tensor's principal value of largest size. A coupling is the size of eQVzz/h, for the isotope's tabulated quadrupole moment Q (Stone, IAEA, INDC(NDS)-0833, 2021). A site's number counts its element's sites in the structure's order.", "The remaining notes are on the crystal's structure and ground state.", "r²SCAN puts the magnetic metals Cr, Fe and Co too low in energy beside many of their compounds, so one that has been made can seem unstable, most of all where that element is among its competing phases."], "caution": "Some of these results are doubtful; see the notes after them.", "values": {"sites": {"Ca": {"Vzz_1e21_V_per_m2": 2.21, "asymmetry": 0.0, "isotope": "43Ca", "quadrupole_coupling_size_MHz": 2.18, "highest_NQR_line_MHz": 0.467}, "Co": {"Vzz_1e21_V_per_m2": -0.37, "asymmetry": 0.0, "isotope": "59Co", "quadrupole_coupling_size_MHz": 3.78, "highest_NQR_line_MHz": 0.811}, "Ga1": {"Vzz_1e21_V_per_m2": -2.1, "asymmetry": 0.0, "Vzz_axis": "along c (towards a neighbouring Ga)", "isotope": "69Ga", "quadrupole_coupling_size_MHz": 8.69, "highest_NQR_line_MHz": 4.35}, "Ga2": {"Vzz_1e21_V_per_m2": 6.57, "asymmetry": 0.39, "Vzz_axis": "at right angles to c", "isotope": "69Ga", "quadrupole_coupling_size_MHz": 27.2, "highest_NQR_line_MHz": 13.9}}}, "structure": {"cell": {"a": 4.118, "c": 8.288}, "sites": [["Ca", "1a", 0, 0, 0], ["Co", "1b", 0, 0, 0.5], ["Ga", "2h", 0.5, 0.5, 0.1464], ["Ga", "4i", 0, 0.5, 0.3406]], "relaxed_in": "r²SCAN", "starting_structure": "a calculated one from the Alexandria database"}, "ground_state": {"method": "r²SCAN", "program": "dft", "energy_above_hull_meV_per_atom": 33, "magnetic_order": "none"}, "notes_on_the_results": {"notes": ["By Löwdin's projections, Ga1's p orbital along the axis of Vzz holds 0.78 electrons, and the two across it 0.78 each on average; Ga2's p orbital along the axis of Vzz holds 0.59 electrons, and the two across it 0.74 each on average. These counts move charge from anions to cations, so they compare only between sites with like neighbours, and to about 0.03 electron. In our tests an imbalance of under 0.2 electron followed the gradient poorly.", "At Ca and Co, a coarser mesh of k-points may change the gradient by up to a quarter, or by 0.04 × 10²¹ V/m² where it is small."]}, "run_times": {"this_property": ["r²SCAN single point with electric field gradients (8 atoms, 2,744 k-points): 15 s on 16 vCPUs (AMD EPYC).", "r²SCAN single point with electric field gradients (8 atoms, 1,280 k-points): 25 s on 4 vCPUs (AMD EPYC).", "r²SCAN single point (8 atoms, 576 k-points): 25 s on 4 vCPUs (AMD EPYC).", "Together these used 7.3 vCPU-minutes."]}}